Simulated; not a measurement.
{"formula": "La2Fe2Al", "space_group": "Cmmm", "property": "plasma frequency and Fermi velocity", "method": {"name": "r²SCAN", "program": "The DFT code and BoltzTraP2 26.3.1", "known_error": "In our tests on 28 metals, its plasma frequencies missed the measured ones by 13% in the median and were mostly too high, most of all in the magnets Fe and FeSn, at 1.7 and 2.6 times the measured."}, "notes": ["BoltzTraP2 interpolated the bands from 4320 irreducible k-points. The sums over the Fermi surface are at 300 K, without spin–orbit coupling. The plasma frequency is Drude's, unscreened. All electrons are taken to have one mean free path λ, which isn't calculated. Correlations that make electrons heavier are left out.", "These are the figures of the magnetic order that is given, and can change much with that order.", "The remaining notes are on the crystal's structure and ground state.", "r²SCAN puts the magnetic metals Cr, Fe and Co too low in energy beside many of their compounds, so one that has been made can seem unstable, most of all where that element is among its competing phases.", "r²SCAN can give a metal moments that are too large, or that the real one lacks, and can choose the wrong order."], "caution": "The crystal's structure or ground state is in some doubt; see the notes after the results.", "structure": {"cell": {"a": 3.766, "b": 13.825, "c": 4.436}, "sites": [["La", "4i", 0, 0.131, 0], ["Fe", "4j", 0, 0.3031, 0.5], ["Al", "2c", 0.5, 0, 0.5]], "relaxed_in": "r²SCAN", "starting_structure": "a guess, made by putting other elements into a known structure and scaling its cell"}, "values": {"plasma_frequency_eV": 2.32, "rms_fermi_velocity_1e5_m_per_s": 2.72, "resistivity_times_mean_free_path_1e-16_ohm_m2": 28.0, "lowest_plasma_frequency_eV": 1.5, "highest_plasma_frequency_eV": 3.29, "resistivity_times_mean_free_path_along_best_axis_1e-16_ohm_m2": 15.3, "resistivity_times_mean_free_path_along_worst_axis_1e-16_ohm_m2": 55.5}, "ground_state": {"method": "r²SCAN", "program": "dft", "energy_above_hull_meV_per_atom": 232, "magnetic_order": "antiferromagnetic", "kind_of_order_is_decided_in_this_method": false}, "notes_on_the_results": {"notes": ["The plasma frequency is 3.29 eV along a, 1.76 along c and 1.50 along b, with a root mean square of 2.32. On their own k-mesh, these sums have 0.64 states per eV and atom at the Fermi level.", "The resistivity times λ is 15.3 × 10⁻¹⁶ Ω m² along a, 42.0 along c and 55.5 along b, with a harmonic mean of 28.0.", "The remaining notes are on the crystal's structure and ground state.", "The magnetic order is undecided, since the lowest states are too close to rank with confidence."]}, "run_times": {"this_property": ["r²SCAN single point with band energies, 26 runs (20 atoms, 216 k-points, spin-polarised): from 45 s (bands at 50 k-points) to 2.3 min (bands at 393 k-points) on 16 vCPUs, summing to 45 min.", "BoltzTraP2, band interpolation and Boltzmann transport, 5 runs (20 atoms, 26 bands): from 4 s (50 irreducible k-points) to 29 s (1,638 irreducible k-points) on 4 vCPUs (AMD EPYC), summing to 48 s.", "BoltzTraP2, band interpolation and Boltzmann transport (20 atoms, 26 bands, 4,320 irreducible k-points): 98 s on 32 vCPUs (AMD EPYC).", "Together these used 13 vCPU-hours."]}}